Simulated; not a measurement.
{"series": "The A step (close-packed, with a square microfacet) between (111) terraces, on the (557) faces of fcc crystals", "what_changes": "the crystal", "about": "These values are gathered from the members' own records, and the series may have further members that aren't given here. A pair of members is compared in the methods that have both. The methods disagree on it if two put it in opposite orders, each by more than any stated margin, and it's otherwise too close to tell if one is within that margin. Signs are counted likewise. A percentage is null where the mean size is within the margin. Agreement between methods doesn't show that they're right.", "quantities": [{"quantity": "the step's energy, in meV/Å", "methods_and_checks": [{"for": ["Ag", "Cu", "Ir", "Ni", "Pt", "Rh"], "about": "Single points in VASP on PBEsol's structures, each stretched to the method's own bulk lattice, at 0 K and with no reconstruction. The slabs are about 18 Å thick, with 0.3 eV of smearing. The method missed our check against 13 measured step energies: r²SCAN+rVV10 was within 20% on Cu, Ag, Pt and Pb, but far off on TiN(111) and Nb(110). Its dipoles were 28% and 76% under two measured ones."}, {"for": ["Al"], "about": "Single points in VASP on PBEsol's structures, each stretched to the method's own bulk lattice, at 0 K and with no reconstruction. The slabs are about 24 Å thick, with 0.6 eV of smearing. The k-mesh is about 1.4 times as dense each way as our usual one. The method missed our check against 13 measured step energies: r²SCAN+rVV10 was within 20% on Cu, Ag, Pt and Pb, but far off on TiN(111) and Nb(110). Its dipoles were 28% and 76% under two measured ones."}, {"for": ["fcc Co"], "about": "Single points in VASP on PBEsol's structures, each stretched to the method's own bulk lattice, at 0 K and with no reconstruction. The slabs are about 18 Å thick, with 0.3 eV of smearing. The method missed our check against 13 measured step energies: r²SCAN+rVV10 was within 20% on Cu, Ag, Pt and Pb, but far off on TiN(111) and Nb(110). Its dipoles were 28% and 76% under two measured ones. For cobalt, r²SCAN+rVV10 may be unreliable. Unlike PBEsol, RPBE and the LDA, it puts the fcc crystal below the hcp one in our runs, and its energies of steps on fcc Co(100) are 53 to 71% above PBEsol's."}], "members": [{"member": "Ag", "note": "A numerical check moves PBEsol's 247 meV by 36 meV, so the values may be off by about as much.", "r²SCAN+rVV10": 91.3, "PBEsol": 86.3, "RPBE": 48.0, "LDA": 97.1}, {"member": "Al", "note": "The thinner slab moves PBEsol's dipole of -0.038 debye by 0.022, so the dipoles are only rough.", "r²SCAN+rVV10": 93.5, "PBEsol": 84.1, "RPBE": 68.2, "LDA": 82.5}, {"member": "Cu", "r²SCAN+rVV10": 131.6, "PBEsol": 125.2, "RPBE": 91.4, "LDA": 134.8}, {"member": "Ir", "r²SCAN+rVV10": 270.3, "PBEsol": 268.5, "RPBE": 217.2, "LDA": 277.2}, {"member": "Ni", "r²SCAN+rVV10": 191.9, "PBEsol": 180.9, "RPBE": 142.7, "LDA": 192.7}, {"member": "Pt", "note": "In r²SCAN+rVV10, spin lowers the thinner slab by 6 meV for each period of step, so that method's values, which are without spin, aren't of its lowest state. The other methods weren't tried with spin.", "r²SCAN+rVV10": 126.2, "PBEsol": 133.0, "RPBE": 89.0, "LDA": 142.0}, {"member": "Rh", "note": "In r²SCAN+rVV10, spin lowers the thinner slab by 7 meV for each period of step, so that method's values, which are without spin, aren't of its lowest state. The other methods weren't tried with spin.", "r²SCAN+rVV10": 210.8, "PBEsol": 212.3, "RPBE": 164.2, "LDA": 224.7}, {"member": "fcc Co", "r²SCAN+rVV10": 171.7, "PBEsol": 216.0, "RPBE": 169.2, "LDA": 232.9}], "agreement": {"margin": 3.0, "all methods": {"on_each_member's_sign": {"agree": 8, "disagree": 0}, "on_each_pair's_order": {"agree": 24, "disagree": 4}}, "PBEsol against r²SCAN+rVV10": {"on_each_member's_sign": {"agree": 8, "disagree": 0}, "on_each_pair's_order": {"agree": 24, "disagree": 3, "too_close_to_tell": 1}, "mean_difference": 2.38, "mean_absolute_difference_as_percent_of_the_mean_size": 6.7, "mean_absolute_difference_in_changes_between_members_as_percent_of_their_mean_size": 23.8}, "RPBE against r²SCAN+rVV10": {"on_each_member's_sign": {"agree": 8, "disagree": 0}, "on_each_pair's_order": {"agree": 24, "disagree": 2, "too_close_to_tell": 2}, "mean_difference": -37.2, "mean_absolute_difference_as_percent_of_the_mean_size": 23.1, "mean_absolute_difference_in_changes_between_members_as_percent_of_their_mean_size": 24.3}, "LDA against r²SCAN+rVV10": {"on_each_member's_sign": {"agree": 8, "disagree": 0}, "on_each_pair's_order": {"agree": 24, "disagree": 3, "too_close_to_tell": 1}, "mean_difference": 12.1, "mean_absolute_difference_as_percent_of_the_mean_size": 9.2, "mean_absolute_difference_in_changes_between_members_as_percent_of_their_mean_size": 29.5}}}, {"quantity": "the step's dipole, in debye for each period", "methods_and_checks": [{"for": ["Ag", "Cu", "Ir", "Ni", "Pt", "Rh"], "about": "Single points in VASP on PBEsol's structures, each stretched to the method's own bulk lattice, at 0 K and with no reconstruction. The slabs are about 18 Å thick, with 0.3 eV of smearing. The method missed our check against 13 measured step energies: r²SCAN+rVV10 was within 20% on Cu, Ag, Pt and Pb, but far off on TiN(111) and Nb(110). Its dipoles were 28% and 76% under two measured ones."}, {"for": ["Al"], "about": "Single points in VASP on PBEsol's structures, each stretched to the method's own bulk lattice, at 0 K and with no reconstruction. The slabs are about 24 Å thick, with 0.6 eV of smearing. The k-mesh is about 1.4 times as dense each way as our usual one. The method missed our check against 13 measured step energies: r²SCAN+rVV10 was within 20% on Cu, Ag, Pt and Pb, but far off on TiN(111) and Nb(110). Its dipoles were 28% and 76% under two measured ones."}, {"for": ["fcc Co"], "about": "Single points in VASP on PBEsol's structures, each stretched to the method's own bulk lattice, at 0 K and with no reconstruction. The slabs are about 18 Å thick, with 0.3 eV of smearing. The method missed our check against 13 measured step energies: r²SCAN+rVV10 was within 20% on Cu, Ag, Pt and Pb, but far off on TiN(111) and Nb(110). Its dipoles were 28% and 76% under two measured ones. For cobalt, r²SCAN+rVV10 may be unreliable. Unlike PBEsol, RPBE and the LDA, it puts the fcc crystal below the hcp one in our runs, and its energies of steps on fcc Co(100) are 53 to 71% above PBEsol's."}], "members": [{"member": "Ag", "note": "A numerical check moves PBEsol's 247 meV by 36 meV, so the values may be off by about as much.", "r²SCAN+rVV10": 0.1, "PBEsol": 0.1, "RPBE": 0.086, "LDA": 0.099}, {"member": "Al", "note": "The thinner slab moves PBEsol's dipole of -0.038 debye by 0.022, so the dipoles are only rough."}, {"member": "Cu", "r²SCAN+rVV10": 0.136, "PBEsol": 0.126, "RPBE": 0.117, "LDA": 0.122}, {"member": "Ir", "r²SCAN+rVV10": 0.139, "PBEsol": 0.134, "RPBE": 0.129, "LDA": 0.128}, {"member": "Ni", "PBEsol": 0.135, "RPBE": 0.123}, {"member": "Pt", "note": "In r²SCAN+rVV10, spin lowers the thinner slab by 6 meV for each period of step, so that method's values, which are without spin, aren't of its lowest state. The other methods weren't tried with spin.", "r²SCAN+rVV10": 0.085, "PBEsol": 0.083, "RPBE": 0.075, "LDA": 0.081}, {"member": "Rh", "note": "In r²SCAN+rVV10, spin lowers the thinner slab by 7 meV for each period of step, so that method's values, which are without spin, aren't of its lowest state. The other methods weren't tried with spin.", "r²SCAN+rVV10": 0.157, "PBEsol": 0.151, "RPBE": 0.143, "LDA": 0.145}, {"member": "fcc Co", "r²SCAN+rVV10": 0.209, "PBEsol": 0.211, "RPBE": 0.2}]}]}